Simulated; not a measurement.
{"material": "amorphous SiO₂", "defect": "interstitial Zn", "method": "These results are calculated by density functional theory, in the hybrid HSE06 unless a key names another functional. The film is modelled by 6 periodic cells, with no surface, which were chosen from 12 for a low energy, a wide gap and few dangling bonds. First the learned potential PET-MAD-S 1.6 quenched them from the melt at about 80 K/ps, with springs to keep hot anions from pairing. r²SCAN then aged each by keeping whichever of over 100 local disturbances lowered it, and r²SCAN+rVV10 relaxed it to zero stress. Plain r²SCAN then relaxed its atoms once more. Each site is a random hollow of a cell. The film only relaxes about the defect, and isn't melted or annealed with it, so an impurity that was there during growth may be bonded otherwise. The search can move the defect by a bond or more, and to another place at each charge. Our plane-wave PAW DFT code relaxed each charge at fixed volume and spin, first in r²SCAN (500 eV) from distorted starts and from the neighbouring charges' structures, and then in HSE06 (450 eV) from the best of those, at the k-point (¼, ¼, ¼), with Γ too for the band edges. Spin–orbit coupling and zero-point motion are left out. Charged cells have Kumagai and Oba's correction, and vertical levels that of Gake et al., both in our own code, with the film's dielectric constants from perturbation theory in r²SCAN, at Γ in one to three of its cells.", "known_error": "In our tests, mostly on vacancies, H and main-group guests in oxides and nitrides, a site's thermodynamic level in HSE06 moved by 0.05 eV in VASP at the same structures (root mean square), by 0.2 in a cell four times as large, and by 0.2 with 60% more starts, which moved a mean of six sites by 0.1. Most hardly moved, and a few by 1 eV or more. Those starts moved HSE06's vertical levels by 0.4 eV, and formation energies in both HSE06 and r²SCAN by 0.2, apart from two sites in Si₃N₄. Where we compared them, HSE06's gaps of such cells lay from about 1.5 eV under measured ones (SiO₂ and AlN) to about 1 over (Nb₂O₅), so whether a level near an edge is in a real film's gap isn't settled.", "check_against_measurements": "In HSE06, eleven vertical levels in amorphous oxides were 0.9 eV from measured absorption, photoemission and detrapping energies (root mean square), which misses our bar of 0.6, though an absorption also has the attraction that these leave out. The error in a change was 1.2 eV, against 2.1 for predicting none. HSE06's thermodynamic levels in two silicate glasses failed against redox potentials in melts: under 80% of pairs were in order, and changes were worse than predicting none. A melt compensates each charge and these cells don't, and the errors follow the defect's charge, by about 1 eV for each unit.", "warnings": ["Some of these results are doubtful; see the notes after them."], "definitions": "A level is the Fermi level at which two relaxed charges are equal in energy, whatever barrier lies between them. A vertical level keeps the atoms of its first charge, and has no attraction between electron and hole. Each method's edges are its own highest filled and lowest empty levels of the same cell with nothing added. They can be tail states, and they and the film's own traps can lie on the miscoordinated atoms that a fast quench leaves. U is the level at which a charge gains an electron less that at which it loses one. It is given only at sites where every carrier is on or beside the defect, and the spin on the Zn changes in both steps with no bond between anions made or broken, so its mean needn't be the difference of the mean levels. A carrier counts as spread if under about half of it lies in a sphere of 15 atoms' volume. So small a cell can't hold a shallow, hydrogen-like state. A state with no unpaired electron is spin-restricted. Each method has its own state of each charge, which is the lowest that it found, except that one with a spread carrier has to be 0.7 eV lower to count, and one with a carrier trapped elsewhere 0.5 eV. Charges that weren't tried can be lower, as the film itself can trap further carriers. A bond is any contact within 0.45 Å of the covalent radii's sum that no third atom bridges at over 80°. Formation energies have the Fermi level at the method's own valence edge, and exchange atoms with hcp Zn. They leave out what the glass itself gained, where undoing the defect shows a gain. If the Zn held all the change, its formal valence would be the charge. An atom's spin or share is that in its Voronoi cell.", "charges_tried": ["+2", "+1", "0"], "site": "2 of 6", "place_angstrom": [0.89, 6.75, 1.43], "the_host_cells_atoms_by_number_of_bonds_in_r2scan": {"O": {"2": 72}, "Si": {"4": 36}}, "structure_before_relaxing_made_from_the_r2scan_host": {"lattice_angstrom": [[11.727, 0.015, -0.007], [0.015, 11.403, 0.171], [-0.007, 0.171, 11.573]], "positions_angstrom": {"O1": [3.82, 2.45, 1.67], "O2": [4.86, 1.62, 11.24], "O3": [5.85, 9.45, 1.54], "O4": [7.17, 10.68, 3.38], "O5": [0.85, 3.22, 7.81], "O6": [8.36, 8.76, 2.03], "O7": [6.43, 3.31, 5.99], "O8": [9.11, 4.17, 11.43], "O9": [11.18, 3.27, 10.03], "O10": [3.22, 9.47, 1.35], "O11": [8.32, 3.77, 4.19], "O12": [1.16, 5.36, 11.24], "O13": [7.91, 1.78, 7.53], "O14": [8.79, 6.46, 0.84], "O15": [11.63, 5.28, 2.88], "O16": [5.78, 6.83, 11.23], "O17": [3.09, 5.37, 9.44], "O18": [7.32, 2.04, 10.7], "O19": [3.64, 5.29, 0.4], "O20": [8.17, 5.28, 6.36], "O21": [9.35, 11.15, 6.89], "O22": [2.46, 0.52, 0.26], "O23": [4.16, 6.84, 4.23], "O24": [1.59, 3.27, 2.78], "O25": [9.71, 1.6, 11.51], "O26": [4.35, 0.02, 2.32], "O27": [10.11, 4.2, 7.78], "O28": [1.82, 3.36, 5.32], "O29": [9.74, 2.1, 5.67], "O30": [3.39, 2.97, 7.4], "O31": [10.5, 1.63, 8.13], "O32": [2.71, 7.66, 7.98], "O33": [7.91, 6.12, 9.99], "O34": [2.26, 5.29, 6.94], "O35": [10.15, 9.5, 11.03], "O36": [11.37, 3.28, 1.02], "O37": [10.45, 6.17, 10.46], "O38": [9.48, 6.71, 3.33], "O39": [6.07, 1.78, 3.05], "O40": [0.41, 8.67, 6.94], "O41": [2.91, 10.07, 10.35], "O42": [8.49, 11.21, 10.05], "O43": [2.39, 10.21, 7.74], "O44": [5.48, 5.63, 2.1], "O45": [10.49, 5.0, 5.21], "O46": [3.56, 0.79, 8.89], "O47": [9.61, 8.83, 5.98], "O48": [8.69, 1.38, 3.32], "O49": [3.83, 4.37, 3.79], "O50": [10.86, 8.05, 1.54], "O51": [5.88, 4.16, 11.47], "O52": [2.65, 8.63, 5.55], "O53": [0.72, 6.24, 8.84], "O54": [0.58, 7.9, 10.9], "O55": [0.8, 9.96, 0.5], "O56": [4.88, 9.89, 8.46], "O57": [7.2, 9.56, 7.13], "O58": [11.51, 7.32, 4.8], "O59": [6.25, 5.4, 4.52], "O60": [7.83, 11.16, 0.94], "O61": [7.63, 8.71, 10.56], "O62": [7.03, 0.81, 5.27], "O63": [10.34, 6.71, 7.13], "O64": [10.8, 2.86, 3.47], "O65": [5.33, 1.24, 7.14], "O66": [3.54, 1.84, 4.09], "O67": [5.32, 2.93, 9.14], "O68": [4.46, 9.29, 3.81], "O69": [5.12, 8.33, 6.26], "O70": [9.31, 9.15, 8.58], "O71": [6.15, 7.63, 8.66], "O72": [2.7, 3.19, 10.94], "Si73": [8.33, 0.85, 11.11], "Si74": [0.28, 6.41, 10.38], "Si75": [0.06, 3.68, 2.53], "Si76": [5.88, 2.74, 10.65], "Si77": [4.47, 9.85, 2.3], "Si78": [10.8, 6.07, 4.03], "Si79": [5.82, 8.86, 7.63], "Si80": [11.47, 8.79, 0.22], "Si81": [9.37, 1.3, 7.03], "Si82": [6.67, 1.8, 6.49], "Si83": [3.46, 10.57, 8.91], "Si84": [10.33, 3.1, 11.4], "Si85": [8.88, 9.63, 10.06], "Si86": [6.84, 7.34, 10.1], "Si87": [11.11, 3.1, 8.43], "Si88": [3.4, 1.83, 0.23], "Si89": [8.82, 9.66, 7.13], "Si90": [2.02, 8.8, 7.04], "Si91": [7.33, 9.98, 1.93], "Si92": [4.92, 5.55, 3.63], "Si93": [2.36, 10.31, 0.25], "Si94": [4.12, 8.26, 4.99], "Si95": [10.93, 7.91, 6.2], "Si96": [4.49, 1.52, 2.82], "Si97": [7.23, 0.81, 3.68], "Si98": [7.3, 4.45, 5.26], "Si99": [9.41, 2.56, 4.17], "Si100": [9.04, 5.75, 11.09], "Si101": [2.69, 3.24, 3.97], "Si102": [2.24, 6.15, 8.3], "Si103": [2.64, 4.81, 10.9], "Si104": [4.38, 2.0, 8.19], "Si105": [9.36, 7.51, 1.93], "Si106": [5.25, 5.38, 0.51], "Si107": [9.77, 5.28, 6.65], "Si108": [2.07, 3.68, 6.87], "Zn109": [0.89, 6.75, 1.43]}}, "gap_in_hse06_ev": 7.51, "gap_in_r2scan_ev": 6.36, "levels": [{"charges": "+2/+1", "above_valence_edge_in_hse06_ev": 2.77, "below_conduction_edge_in_hse06_ev": 4.74, "above_valence_edge_in_r2scan_ev": 1.87}, {"charges": "+1/0", "above_valence_edge_in_hse06_ev": 3.42, "below_conduction_edge_in_hse06_ev": 4.09, "above_valence_edge_in_r2scan_ev": 2.56}], "vertical_levels": [{"from_charge": "+2", "to_charge": "+1", "above_valence_edge_in_hse06_ev": 5.53, "below_conduction_edge_in_hse06_ev": 1.98}, {"from_charge": "+1", "to_charge": "+2", "above_valence_edge_in_hse06_ev": 0.48, "below_conduction_edge_in_hse06_ev": 7.03}, {"from_charge": "+1", "to_charge": "0", "above_valence_edge_in_hse06_ev": 4.95, "below_conduction_edge_in_hse06_ev": 2.56}, {"from_charge": "0", "to_charge": "+1", "above_valence_edge_in_hse06_ev": 2.4, "below_conduction_edge_in_hse06_ev": 5.12}], "u_by_charge_in_hse06_ev": {"+1": 0.65}, "states_in_hse06": [{"charge": "+2", "unpaired_electrons": 0, "lowest_of_the_charges_tried_at_fermi_levels": "below 2.77 eV", "formation_energy_in_r2scan_ev": -2.71, "correction_included_in_hse06_ev": 1.95, "bonds_of_the_added_Zn": "O at 1.90, O at 1.97, O at 2.04, O at 2.04 Å", "other_minima": [{"uncorrected_energy_over_this_in_hse06_ev": 0.24, "unpaired_electrons": 0}], "unpaired_electrons_tried_in_either_method": [0], "starts": {"HSE06": 2, "r²SCAN": 7}, "largest_force_ev_per_angstrom": 0.039, "relaxed_positions_of_atoms_that_moved_over_0.15_angstrom": {"O1": [3.69, 2.41, 1.6], "O12": [1.29, 5.22, 11.19], "O17": [3.19, 5.45, 9.31], "O19": [3.7, 5.17, 0.29], "O24": [1.57, 3.4, 2.89], "O26": [4.19, 0.0, 2.32], "O28": [1.79, 3.28, 5.48], "O30": [3.34, 3.03, 7.58], "O35": [10.23, 9.31, 10.96], "O37": [10.53, 6.09, 10.55], "O42": [8.63, 11.18, 10.11], "O50": [10.8, 8.17, 1.67], "O53": [0.79, 6.38, 8.95], "O54": [0.67, 7.75, 11.23], "O72": [2.84, 3.14, 10.79], "Si88": [3.45, 1.72, 0.09], "Si101": [2.64, 3.2, 4.16], "Si103": [2.72, 4.74, 10.65], "Si108": [2.0, 3.68, 7.03], "Zn109": [2.96, 4.3, 1.81]}}, {"charge": "+1", "unpaired_electrons": 1, "carriers": "on or beside the defect", "lowest_of_the_charges_tried_at_fermi_levels": "above 2.77 eV and below 3.42 eV", "formation_energy_in_r2scan_ev": -0.84, "correction_included_in_hse06_ev": 0.57, "bonds_of_the_added_Zn": "O at 2.28 Å", "atoms_with_most_spin": [{"atom": "Zn109", "spin": 0.73}], "unpaired_electrons_tried_in_either_method": [1], "starts": {"HSE06": 1, "r²SCAN": 16}, "largest_force_ev_per_angstrom": 0.016, "relaxed_positions_of_atoms_that_moved_over_0.15_angstrom": {"O12": [1.22, 5.48, 11.34], "Zn109": [1.67, 6.41, 1.81]}}, {"charge": "0", "unpaired_electrons": 0, "carriers": "on or beside the defect", "lowest_of_the_charges_tried_at_fermi_levels": "above 3.42 eV", "formation_energy_in_r2scan_ev": 1.72, "bonds_of_the_added_Zn": "none", "unpaired_electrons_tried_in_either_method": [0, 2], "starts": {"HSE06": 1, "r²SCAN": 24}, "largest_force_ev_per_angstrom": 0.033, "relaxed_positions_of_atoms_that_moved_over_0.15_angstrom": {"O23": [4.26, 6.8, 4.35], "Zn109": [2.0, 7.11, 2.38]}}], "notes_on_the_results": {"warnings": ["HSE06 often shares a hole between two O in silica, as at five of our six sites of Al there, where spin resonance finds it on one."]}}